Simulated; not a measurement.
{"formula": "CuMnO2", "space_group": "C2/m", "property": "magnetocrystalline anisotropy and orbital moments", "method": {"name": "r²SCAN with spin–orbit coupling, in the projected form, by second variation", "program": "dft", "known_error": "Our tests hardly cover such a crystal, and so don't give its error. r²SCAN has no unique form for spins that can tilt. On 60 random magnets with small cells, in the DFT code but with older PAW data and coarser k-meshes, the spin–orbit part in its multicollinear form, which we trust less, differed from the projected form's by a median of 21%, and had the other sign for 6. In the projected form, second variation came within 10% of self-consistent runs for 56 of the 58 of those that had both."}, "notes": ["None of the insulators with first-row d³ or high-spin d⁵ ions that we set against measurement had a measured anisotropy over 0.3 meV per magnetic atom. Where the calculated one was larger, PBE and r²SCAN have differed by as much as a factor of two or three.", "The anisotropy is for 0 K, and includes the dipolar energy. We haven't tested the orbital moments against measurements.", "The remaining notes are on the crystal's structure and ground state.", "In our tests on oxides, the gap in r²SCAN with a U missed measured ones by 0.5 eV on average, and was about as often too wide as too narrow.", "r²SCAN+U can choose the wrong magnetic order, or give one to a crystal that really has none."], "caution": "Some of these results are doubtful; see the notes after them.", "structure": {"cell": {"a": 5.618, "b": 2.895, "c": 5.869, "beta": 103.96}, "sites": [["Cu", "2a", 0, 0, 0], ["Mn", "2d", 0, 0.5, 0.5], ["O", "4i", 0.0938, 0, 0.3197]], "relaxed_in": "r²SCAN+U (U = 1.7 eV on Mn)", "starting_structure": "a calculated one from the Materials Project"}, "values": {"anisotropy_constant_MJ_per_m3": 2.01, "anisotropy_energy_meV_per_magnetic_atom": 0.58, "easy_axis": "[1 −0.13 0.52]", "hard_axis": "[0.11 1 −0.21]", "direction_is_clear_of_the_known_error": null, "orbital_moments_μB": {"spins along [1 −0.13 0.52]": {"Mn": -0.018}, "spins along [−0.27 1 0.86]": {"Mn": -0.001}}}, "measured": ["The measured direction of the moments of its Mn atoms is mainly along the long Mn–O bonds, in a triclinic distortion of the monoclinic structure (quoted by Ushakov et al., arXiv:1310.0756, 2013).", "A measured direction is that of the real order, which may not be the calculated one, and can change with temperature."], "ground_state": {"method": "r²SCAN+U", "program": "dft", "energy_above_hull_meV_per_atom": 0, "magnetic_order": "antiferromagnetic"}, "notes_on_the_results": {"notes": ["In the calculated order, spins are opposed in all of the Mn–Mn pairs at 2.89 Å and in half at 3.16 Å. The real crystal's pattern can be another.", "These values may be far off, even in sign, since it is an insulator whose Mn has 4 of one spin's d orbitals, and none of the other's, over 80% full.", "Spin–orbit coupling is added to the collinear state by second variation. In r²SCAN the spin moments within atomic spheres are Mn ±3.30, O ±0.04 μB. This calculation leaves out the U, so its moments and gap differ from the ground state's. Without spin–orbit coupling, and on a rough k-mesh, the gap is about 0.9 eV.", "The easiest direction comes out as [1 −0.13 0.52]. Spins along [−0.27 1 0.86] cost 0.58 meV per magnetic atom more, and along [0.11 1 −0.21], the hardest, 0.71. The barrier between the first two is K = 2.01 MJ/m³. The order has less symmetry than the crystal, and this is for the domain whose spins are reversed by the shortest step along [110] and kept by that along [1 −1 0].", "In meV per magnetic atom, the energy along [−0.27 1 0.86] less that along [1 −0.13 0.52] is made of +0.58 from spin–orbit coupling in second variation and +0.00 from the dipolar fields between the atoms (without a sample's shape). Half the change in each element's spin–orbit energy is Cu +0.00, Mn +0.61, O −0.02. That splits what two elements cause together equally between them, and would add up to the first part if second order were exact.", "Orbital moments are means over a site's atoms, projected on orthogonalised (Löwdin) atomic orbitals, in second variation, and positive where parallel to the atom's spin.", "The dipolar part is summed over the spin density of the run without spin–orbit coupling. It leaves out each atom's field on itself, taking an atom to be all the points that lie nearest to it. With touching spheres as the atoms, it would be +0.02 meV per magnetic atom, in place of +0.00.", "In its projected form, r²SCAN sees the spin density only along the direction that is being tested, so a tilt of the spins away from that direction has no exchange field.", "The finest k-mesh has 1,600 points, with a smearing of 0.05 eV. The directions are compared by their free energies at that smearing. The PAW data and the cutoff, of 594 eV, are the defaults of the DFT code.", "The remaining notes are on the crystal's structure and ground state.", "In its magnetic order, a distortion strains the crystal by up to 0.3%, which is averaged out in the structure that is given."]}, "run_times": {"this_property": ["r²SCAN single point (8 atoms, 200 k-points, spin-polarised): 39 s on 4 vCPUs (Intel Xeon).", "NumPy and SciPy, dipolar sum over the spin density: 6 s on 4 vCPUs (Intel Xeon).", "r²SCAN single point with force-theorem magnetic anisotropy, continued from the converged state (8 atoms, 200 k-points, 1,600-point k-mesh for the non-self-consistent bands, spin-polarised): 8.1 min on 4 vCPUs (Intel Xeon).", "Together these used 36 vCPU-minutes."]}}